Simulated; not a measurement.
{"material": "Zn0.67Mg0.33O with Se on 2.08% of the anion sites, stress-free", "wanted": "its permittivity, stiffness and piezoelectric constants", "series": ["Zn0.67Mg0.33O with n Se on anion sites, in a cell of 48 formula units, stress-free: the number n changes"], "method": "Plane-wave PAW DFT in our DFT code, at 0 K, in a neutral periodic cell of 48 formula units, Zn32Mg16O47Se, with a smooth cutoff centred at 570 eV (510 in HSE06). Structures were searched with the learned potential PET-MAD, and relaxed on the forces of r²SCAN+rVV10. The cations are in one fixed quasi-random arrangement. Vacancies and guest anions are on the lowest sites that a search of the stress-free phase found. The cell's a and c are relaxed, and it keeps its hexagonal shape. Values in r²SCAN, PBEsol, LDA and HSE06 are each relaxed again in that functional, on its own lattice. Gaps are between the last filled and the first empty level on four k-points that include Γ, after a search for lower electronic states. Optical permittivities and Born charges are by perturbation theory, on k-points that our DFT code refines. The ions' harmonic response, the stiffness and the Berry phases are by finite differences on a shifted 2×2×2 k-mesh, and in HSE06 on those four points.", "definitions": "Permittivities are relative and at fixed strain, stiffnesses are at fixed field, and piezoelectric constants are the proper ones. All are those of one domain, with no part from moving walls, hopping defects or a change of phase. Axis 3 is c, from a cation to the anion that it bonds along c, and the tensors are averaged about it. d33f = e33/C33 and e31f = e31 − e33·C13/C33 are a clamped film's, kt² = e33²/(e33² + ε₀·ε33·C33), and the sound speed is the longitudinal one at open circuit. The effective polar frequency is that at which one vibration with all the Born charges' strength would give the ions' part of the permittivity. The shifts are means along axis 3, for a field or a strain along it, and linearity is tested only there. Coordinations are Hoppe's effective ones.", "known_errors": ["Mean errors of r²SCAN+rVV10 against measurements at room temperature, with marks that were set beforehand: undoped wurtzites' stiffness, 5% on 15 values (mark 10%); undoped wurtzites' piezoelectric constants, 17% on 6 values (mark 20%); undoped wurtzites' static permittivity, 8% on 5 values (mark 15%); d33 in wurtzite alloys other than AlScN, 57% on 4 values (mark 30%), which misses; their gain in d33, 37% on 6 changes with doping (mark 50%); wurtzites' optical permittivity, 12% on 11 values (mark 10%) and 37% on 5 changes with doping (mark 50%), which misses.", "For ZnO and its alloys alone, the sizes were off by these amounts: static permittivity +12 to +18% (2 values); constants e +9 to +43% (3 values); constants d +71 to +122% (2 values); stiffness −19 to +14% (5 values); optical permittivity +13 to +20% (7 values).", "Most alloys' measured values are films' or resonators', and laboratories differ by up to about half, so that error may not all be the method's. Strained films, GaN's piezoelectric constants and hosts other than AlN, GaN and ZnO weren't checked against measurements.", "Against denser k-meshes, in three alloys, the semilocal permittivities, stiffnesses and e33 moved by 0.2% at most, and the shears' e by under 2%.", "In 8 polar cells VASP, along our DFT code's patterns of shifts, differed on average by 12.6% in the ions' part of ε33, 1.2% in e33 and 0.3% in C33.", "In 12 nitride alloys, the standard deviation between two or three quasi-random arrangements was 0 to 8% in e33, 1 to 12% in d33f and 0 to 5% in ε33."], "phases": {"wurtzite": {"static_permittivity_33": {"r²SCAN+rVV10": 8.49, "r²SCAN": 8.58, "PBEsol": 9.31, "LDA": 8.79, "HSE06": 8.3}, "static_permittivity_11": {"r²SCAN+rVV10": 7.43, "r²SCAN": 7.51, "PBEsol": 8.18, "LDA": 7.76, "HSE06": 7.21}, "optical_permittivity_33": {"r²SCAN+rVV10": 3.82, "r²SCAN": 3.79, "PBEsol": 4.31, "LDA": 4.21, "HSE06": 3.47}, "optical_permittivity_11": {"r²SCAN+rVV10": 3.75, "r²SCAN": 3.72, "PBEsol": 4.21, "LDA": 4.12, "HSE06": 3.41}, "e33_C_per_m2": {"r²SCAN+rVV10": 1.48, "r²SCAN": 1.42, "PBEsol": 1.41, "LDA": 1.49, "HSE06": 1.33}, "e31_C_per_m2": {"r²SCAN+rVV10": -0.64, "r²SCAN": -0.61, "PBEsol": -0.62, "LDA": -0.66, "HSE06": -0.57}, "e15_C_per_m2": {"r²SCAN+rVV10": -0.47, "r²SCAN": -0.45, "PBEsol": -0.46, "LDA": -0.49, "HSE06": -0.42}, "d33_pm_per_V": {"r²SCAN+rVV10": 15.8, "r²SCAN": 14.4, "PBEsol": 15.2, "LDA": 15.3, "HSE06": 12.7}, "d31_pm_per_V": {"r²SCAN+rVV10": -7.2, "r²SCAN": -6.6, "PBEsol": -7.0, "LDA": -7.1, "HSE06": -5.7}, "d15_pm_per_V": {"r²SCAN+rVV10": -11.2, "r²SCAN": -10.4, "PBEsol": -11.4, "LDA": -11.7, "HSE06": -9.0}, "d33f_pm_per_V": {"r²SCAN+rVV10": 7.78, "r²SCAN": 7.41, "PBEsol": 7.68, "LDA": 7.46, "HSE06": 6.94}, "e31f_C_per_m2": {"r²SCAN+rVV10": -1.47, "r²SCAN": -1.37, "PBEsol": -1.38, "LDA": -1.48, "HSE06": -1.24}, "thickness_coupling_kt2_percent": {"r²SCAN+rVV10": 13.3, "r²SCAN": 12.1, "PBEsol": 11.6, "LDA": 12.5, "HSE06": 11.2}, "C33_GPa": {"r²SCAN+rVV10": 191, "r²SCAN": 191, "PBEsol": 184, "LDA": 200, "HSE06": 192}, "C11_GPa": {"r²SCAN+rVV10": 203, "r²SCAN": 202, "PBEsol": 193, "LDA": 209, "HSE06": 204}, "C12_GPa": {"r²SCAN+rVV10": 121, "r²SCAN": 116, "PBEsol": 112, "LDA": 125, "HSE06": 111}, "C13_GPa": {"r²SCAN+rVV10": 107, "r²SCAN": 102, "PBEsol": 100, "LDA": 111, "HSE06": 97}, "C44_GPa": {"r²SCAN+rVV10": 42, "r²SCAN": 43, "PBEsol": 40, "LDA": 42, "HSE06": 47}, "sound_speed_along_c_km_per_s": {"r²SCAN+rVV10": 6.75, "r²SCAN": 6.74, "PBEsol": 6.6, "LDA": 6.77, "HSE06": 6.75}, "gap_eV": {"r²SCAN+rVV10": 1.85, "r²SCAN": 1.88, "PBEsol": 1.3, "LDA": 1.39, "HSE06": 2.82}, "lattice_constants_A": {"r²SCAN+rVV10": [3.254, 5.179], "r²SCAN": [3.263, 5.196], "PBEsol": [3.26, 5.199], "LDA": [3.22, 5.138], "HSE06": [3.271, 5.205]}, "what_explains_them_in_r²SCAN+rVV10": {"c_over_a": 1.591, "mean_u": 0.3833, "least_and_most_buckling_of_a_column_A": [0.4, 0.63], "volume_per_cation_site_A3": 23.75, "density_g_per_cm3": 4.825, "by_element": {"Zn": {"coordination": 3.9, "bond_A": 1.976, "bader_charge_e": 1.26, "born_charge_11_33_e": [2.02, 2.06], "shift_against_O_pm_per_MV_per_cm": 0.31, "shift_against_O_pm_per_percent_of_strain": 1.31}, "Mg": {"coordination": 4.0, "bond_A": 1.966, "bader_charge_e": 1.74, "born_charge_11_33_e": [1.9, 2.01], "shift_against_O_pm_per_MV_per_cm": 0.28, "shift_against_O_pm_per_percent_of_strain": 1.58}, "O": {"coordination": 4.0, "bond_A": 1.971, "bader_charge_e": -1.43, "born_charge_11_33_e": [-1.99, -2.05]}, "Se": {"coordination": 4.0, "bond_A": 2.343, "bader_charge_e": -0.93, "born_charge_11_33_e": [-1.29, -1.46], "shift_against_O_pm_per_MV_per_cm": 0.13, "shift_against_O_pm_per_percent_of_strain": -0.29}}, "vacancies'_and_guest_anions'_sites": [{"what": "Se", "bonded_sites": ["Zn", "Zn", "Zn", "Zn"]}], "effective_polar_frequency_11_33_per_cm": [435, 400], "ions'_part_of_the_permittivity_33": {"linear": 4.68, "between fields of ±1 MV/cm": 4.68}, "with_the_ions_clamped": {"e33_C_per_m2": -0.48, "C33_GPa": 289}, "ions'_part_of_e33_C_per_m2": {"linear": 1.96, "between strains of ±0.5%": 1.96}}}}, "changes": {"from": "ZnO with Mg on 33.3% of the cation sites, stress-free", "the wurtzite phase's static permittivity along c": {"r²SCAN+rVV10": 0.27, "r²SCAN": 0.26, "PBEsol": 0.29, "LDA": 0.3, "HSE06": 0.24, "methods_agree_on_the_sign": "yes"}, "the wurtzite phase's e33, in C/m²": {"r²SCAN+rVV10": 0.03, "r²SCAN": 0.03, "PBEsol": 0.03, "LDA": 0.04, "HSE06": 0.02, "methods_agree_on_the_sign": "yes"}, "the wurtzite phase's d33 with its plane clamped, in pm/V": {"r²SCAN+rVV10": 0.43, "r²SCAN": 0.37, "PBEsol": 0.42, "LDA": 0.44, "HSE06": 0.29, "methods_agree_on_the_sign": "yes"}, "the wurtzite phase's thickness coupling kt², in %": {"r²SCAN+rVV10": 0.5, "r²SCAN": 0.4, "PBEsol": 0.4, "LDA": 0.6, "HSE06": 0.3, "methods_agree_on_the_sign": "yes"}, "the wurtzite phase's C33, in GPa": {"r²SCAN+rVV10": -6, "r²SCAN": -6, "PBEsol": -6, "LDA": -6, "HSE06": -6, "methods_agree_on_the_sign": "yes"}}, "r²SCAN+rVV10_structure_of_the_wurtzite_phase": {"cell_A": [[9.762, 0.0, 0.0], [0.0, 11.273, 0.0], [0.0, 0.0, 10.357]], "fractional_positions": {"Zn": "0.0001 0.0001 0.9993; 0.1696 0.2427 0.0015; 0.0001 0.1647 0.2523; 0.0003 0.0012 0.5000; 0.1670 0.2538 0.4995; 0.0004 0.1706 0.7473; 0.1939 0.4027 0.7654; 0.9988 0.6696 0.2389; 0.1661 0.9176 0.2524; 0.9993 0.4987 0.4606; 0.0004 0.6968 0.7623; 0.1690 0.9234 0.7515; 0.3348 0.1663 0.2545; 0.5012 0.4162 0.2544; 0.5013 0.2500 0.5018; 0.3402 0.5036 0.0046; 0.4991 0.7500 0.0007; 0.5012 0.9156 0.2512; 0.4998 0.7478 0.5018; 0.4989 0.9111 0.7522; 0.8320 0.2426 0.0018; 0.6656 0.1647 0.2526; 0.6660 0.9979 0.5005; 0.8320 0.2523 0.4993; 0.6612 0.1625 0.7515; 0.8063 0.4018 0.7662; 0.6597 0.5029 0.0028; 0.8330 0.9168 0.2516; 0.6711 0.4985 0.5001; 0.8342 0.7492 0.5004; 0.6686 0.6663 0.7488; 0.8321 0.9253 0.7509", "Mg": "0.1692 0.4143 0.2360; 0.0001 0.5011 0.9915; 0.1690 0.7536 0.0025; 0.1629 0.7513 0.4993; 0.3337 0.0004 0.0027; 0.4996 0.2517 0.0019; 0.3341 0.9990 0.4994; 0.3380 0.1613 0.7503; 0.4998 0.4164 0.7488; 0.3345 0.6685 0.2535; 0.3309 0.4984 0.4990; 0.3311 0.6653 0.7493; 0.6663 0.9998 0.0003; 0.8301 0.4143 0.2353; 0.8308 0.7536 0.0002; 0.6662 0.6679 0.2519", "O": "0.9997 0.9990 0.1912; 0.1673 0.2451 0.1916; 0.0000 0.1685 0.4438; 0.1716 0.4145 0.4259; 0.0007 0.0028 0.6917; 0.1739 0.2434 0.6918; 0.0005 0.1667 0.9392; 0.1732 0.4135 0.9552; 0.9998 0.4993 0.1857; 0.1706 0.7515 0.1916; 0.9991 0.6714 0.4301; 0.1669 0.9177 0.4429; 0.1709 0.7584 0.6909; 0.0002 0.6737 0.9510; 0.1683 0.9187 0.9430; 0.3343 0.0000 0.1932; 0.5002 0.2504 0.1921; 0.3342 0.1660 0.4451; 0.5003 0.4167 0.4454; 0.3374 0.9986 0.6897; 0.4989 0.2505 0.6941; 0.3375 0.1646 0.9405; 0.4995 0.4158 0.9389; 0.3366 0.5027 0.1947; 0.5000 0.7493 0.1926; 0.3300 0.6661 0.4443; 0.4996 0.9146 0.4422; 0.3391 0.4996 0.6900; 0.4991 0.7464 0.6929; 0.3317 0.6679 0.9404; 0.4995 0.9169 0.9439; 0.6662 0.9994 0.1905; 0.8331 0.2451 0.1918; 0.6661 0.1650 0.4432; 0.8283 0.4133 0.4254; 0.6618 0.9984 0.6919; 0.8268 0.2433 0.6913; 0.6631 0.1653 0.9430; 0.8273 0.4132 0.9553; 0.6637 0.5027 0.1926; 0.8289 0.7516 0.1892; 0.6674 0.6660 0.4423; 0.8338 0.9172 0.4424; 0.6613 0.4997 0.6916; 0.8291 0.7595 0.6922; 0.6670 0.6679 0.9414; 0.8323 0.9189 0.9420", "Se": "0.9993 0.5002 0.6891"}}, "run_times": ["one phase's search with PET-MAD, and its r²SCAN+rVV10 relaxations in our DFT code, 2 runs (96 atoms): 299 to 661 s each on 8 vCPUs (Intel Xeon).", "r²SCAN+rVV10 relaxations and responses to fields and strains, for 1 phase, in our DFT code (96 atoms): 4,424 s on 16 vCPUs (AMD EPYC).", "the phases relaxed again in r²SCAN, in our DFT code, with steps from PET-MAD (96 atoms): 64 s on 8 vCPUs (AMD EPYC).", "r²SCAN relaxations and responses to fields and strains, for 1 phase, in our DFT code (96 atoms): 3,460 s on 16 vCPUs (Intel Xeon).", "the phases relaxed again in PBEsol, in our DFT code, with steps from PET-MAD (96 atoms): 78 s on 8 vCPUs (Intel Xeon).", "PBEsol relaxations and responses to fields and strains, for 1 phase, in our DFT code (96 atoms): 3,573 s on 16 vCPUs (Intel Xeon).", "the phases relaxed again in LDA, in our DFT code, with steps from PET-MAD (96 atoms): 64 s on 8 vCPUs (Intel Xeon).", "LDA relaxations and responses to fields and strains, for 1 phase, in our DFT code (96 atoms): 3,891 s on 16 vCPUs (Intel Xeon 6975P-C).", "HSE06 relaxations and responses to fields and strains, for 1 phase, in our DFT code (96 atoms): 14,282 s on 16 vCPUs (Intel Xeon)."]}